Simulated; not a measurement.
{"formula": "La2PdAu3Sn2", "space_group": "P3m1", "property": "plasma frequency and Fermi velocity", "method": {"name": "r²SCAN", "program": "The DFT code and BoltzTraP2 26.3.1", "known_error": "In our tests on 28 metals, its plasma frequencies missed the measured ones by 13% in the median and were mostly too high, most of all in the magnets Fe and FeSn, at 1.7 and 2.6 times the measured."}, "notes": ["BoltzTraP2 interpolated the bands from 352 irreducible k-points. The sums over the Fermi surface are at 300 K, without spin–orbit coupling. The plasma frequency is Drude's, unscreened. All electrons are taken to have one mean free path λ, which isn't calculated. Correlations that make electrons heavier are left out."], "values": {"plasma_frequency_eV": 3.92, "rms_fermi_velocity_1e5_m_per_s": 4.81, "resistivity_times_mean_free_path_1e-16_ohm_m2": 18.1, "lowest_plasma_frequency_eV": 2.24, "highest_plasma_frequency_eV": 4.53, "resistivity_times_mean_free_path_along_best_axis_1e-16_ohm_m2": 14.1, "resistivity_times_mean_free_path_along_worst_axis_1e-16_ohm_m2": 42.3}, "structure": {"cell": {"a": 4.739, "c": 9.708}, "sites": [["La", "1a", 0, 0, 0], ["La", "1b", "1/3", "2/3", 0.498], ["Pd", "1a", 0, 0, 0.3264], ["Au", "1a", 0, 0, 0.6463], ["Au", "1b", "1/3", "2/3", 0.1664], ["Au", "1b", "1/3", "2/3", 0.8544], ["Sn", "1c", "2/3", "1/3", 0.2653], ["Sn", "1c", "2/3", "1/3", 0.7479]], "relaxed_in": "r²SCAN", "starting_structure": "a calculated one from the Open Quantum Materials Database"}, "ground_state": {"method": "r²SCAN", "program": "dft", "energy_above_hull_meV_per_atom": 51, "magnetic_order": "none"}, "notes_on_the_results": {"notes": ["The plasma frequency is 4.53 eV in the ab plane and 2.24 along c, with a root mean square of 3.92. On their own k-mesh, these sums have 0.60 states per eV and atom at the Fermi level.", "The resistivity times λ is 14.1 × 10⁻¹⁶ Ω m² in the ab plane and 42.3 along c, with a harmonic mean of 18.1."]}, "run_times": {"this_property": ["r²SCAN single point with band energies (8 atoms, 243 k-points, bands at 54 k-points): 22 s on 4 vCPUs (AMD EPYC).", "r²SCAN single point with band energies, 4 runs (8 atoms, 243 k-points): from 16 s (bands at 136 k-points) to 36 s (bands at 320 k-points) on 16 vCPUs (AMD EPYC), summing to 94 s.", "BoltzTraP2, band interpolation and Boltzmann transport, 3 runs (8 atoms): from 5 s (6 bands, 54 irreducible k-points) to 6 s (7 bands, 136 irreducible k-points) on 4 vCPUs (AMD EPYC), summing to 16 s.", "Together these used 28 vCPU-minutes."]}}